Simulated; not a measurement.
{"formula": "NaMgF3", "space_group": "Pnma", "property": "band gap", "method": {"name": "HSE06, without phonons or spin–orbit coupling, but for the values that name the coupling", "program": "dft"}, "caution": "The crystal's structure or ground state is in some doubt; see the notes after the results.", "values": {"band_gap_eV": 9.41, "gap_type": "direct", "valence_top_at": "Γ", "conduction_bottom_at": "Γ", "least_direct_gap_eV": 9.41, "band_gap_with_spin_orbit_eV": 9.41}, "structure": {"cell": {"a": 5.483, "b": 7.622, "c": 5.318}, "sites": [["Na", "4c", 0.0523, 0.25, 0.486], ["Mg", "4a", 0, 0, 0], ["F", "4c", 0.469, 0.25, 0.595], ["F", "8d", 0.2039, 0.5498, 0.7009]], "relaxed_in": "r²SCAN", "starting_structure": "a measured one from the Crystallography Open Database"}, "ground_state": {"method": "r²SCAN", "program": "dft", "energy_above_hull_meV_per_atom": 0, "band_gap_eV": 8.04, "magnetic_order": "none"}, "notes_on_the_results": {"notes": ["Spin–orbit coupling doesn't change the gap in r²SCAN on this structure, and so is taken not to change HSE06's.", "The remaining notes are on the crystal's structure and ground state.", "Only estimates put some other structures of this formula higher, so one may still be lower. They rest partly on a stored DFT result in the DFT code's r²SCAN, and partly on a structure that a learned potential relaxed, and DFT didn't."], "on_the_method": {"known_error": "In our tests on 19 halides to which it gave over 6 eV, HSE06 was 2 eV narrower than the measured gap on average."}}, "run_times": {"this_property": ["HSE06 single point with band energies (20 atoms, 24 k-points, bands at 5 k-points): 19 s on 16 vCPUs (AMD EPYC).", "r²SCAN+SOC single point with band energies (20 atoms, 36 k-points, with a search for the band edges over many further k-points): 11 s on 16 vCPUs (AMD EPYC).", "Together these used 8.0 vCPU-minutes.", "Of these, the runs added for a study of the band edges with spin–orbit coupling (methods run: r²SCAN+SOC) used 2.9 vCPU-minutes.", "A calculation may also rest on runs that weren't added for it."]}}